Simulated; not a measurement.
{"formula": "SrCa5Mg2", "space_group": "Immm", "property": "relaxed structure and formation energy", "method": {"name": "r²SCAN", "program": "dft", "known_error": "On alloys and other crystals with few anions or none in our tests, it missed measured formation enthalpies by 0.05 eV per atom and volumes by 1.5% on average. Its competing phases and elements may have used any of our builds. Put on one zero, their energies agreed within 0.13 meV per atom in nine of ten, but about one magnetic run in fifty ended in another state."}, "notes": ["A learned potential took the relaxation's first steps, and DFT finished it. No distortion of lower symmetry was looked for, except any that an order of spins or orbitals brings, so the crystal may be unstable against one.", "The hull is built from a list of measured and predicted phases of these elements, in the same method. Most of those were relaxed by a learned potential and then loosely by DFT, which in a few left the potential's cell as it was.", "The states at the Fermi level are averaged over about 0.1 eV.", "A label such as Ca1 counts that element's sites, in the structure's order.", "The formation energy is relative to fcc Sr (ferromagnetic in r²SCAN, unlike the real metal; the moments lower that metal by about 8 meV per Sr atom), fcc Ca and hcp Mg.", "Our list of phases has no other structure of this formula, so none was compared."], "caution": "Some of these results are doubtful; see the notes after them.", "values": {"formation_energy_eV_per_atom": 0.03, "energy_above_hull_meV_per_atom": 81, "cohesive_energy_eV_per_atom": 1.92, "band_gap_eV": 0.0, "states_at_fermi_level_per_eV_per_atom": 1.07, "unenhanced_sommerfeld_coefficient_mJ_per_K2_per_mol_of_atoms": 2.53, "density_g_per_cm3": 1.75, "volume_Å3_per_atom": 39.89, "magnetic_order": "ferromagnetic", "kind_of_order_is_decided_in_this_method": false, "net_moment_μB_per_formula_unit": 0.41, "dimensions_of_bonding": 3, "is_polar": false, "nearest_neighbours_Å": {"Ca–Mg": 3.52, "Sr–Mg": 3.97}, "neighbours": {"Sr": "4 Mg at 3.97 Å, 2 Sr at 3.97 Å and 8 Ca at 4.24 Å", "Ca1": "2 Mg at 3.61 Å and 10 Ca (8 at 3.76 and 2 at 3.97 Å) [cuboctahedron]", "Ca2": "3 Mg (1 at 3.52 and 2 at 3.61 Å), 7 Ca (4 at 3.76, 1 at 3.92 and 2 at 3.97 Å) and 2 Sr at 4.24 Å [anticuboctahedron]", "Mg": "7 Ca (2 at 3.52 and 5 at 3.61 Å), 2 Sr at 3.97 Å and 2 Mg at 3.97 Å"}, "lowest_mixture_of_other_formulas": [{"formula": "Ca", "share_of_atoms": 0.438}, {"formula": "CaMg2", "space_group": "P6_3/mmc", "share_of_atoms": 0.375, "formation_energy_eV_per_atom": -0.131, "structure_is_from": "the Materials Project"}, {"formula": "Sr2Ca", "space_group": "P-3m1", "share_of_atoms": 0.188, "formation_energy_eV_per_atom": -0.01, "structure_is_from": "our own calculations"}], "energy_above_that_mixture_meV_per_atom": 81}, "structure": {"cell": {"a": 3.968, "b": 11.416, "c": 14.09}, "sites": [["Sr", "2a", 0, 0, 0], ["Ca", "2d", 0.5, 0, 0.5], ["Ca", "8l", 0, 0.2204, 0.361], ["Mg", "4j", 0.5, 0, 0.2437]], "relaxed_in": "r²SCAN", "before_relaxation": {"source": "a calculated one from the Alexandria database", "space_group": "Immm", "cell": {"a": 3.935, "b": 11.38, "c": 13.985}, "sites": [["Sr", "2a", 0, 0, 0], ["Ca", "2d", 0.5, 0, 0.5], ["Ca", "8l", 0, 0.2213, 0.3613], ["Mg", "4j", 0.5, 0, 0.2433]]}}, "notes_on_the_results": {"notes": ["The magnetic order is undecided, since no order with opposed spins was tried. DFT often gives a metal weak moments that the real one lacks, so this one's may not be real."]}, "run_times": {"relaxation_and_ground_state": ["The learned potential PET-MAD, first guess at the structure, which DFT may not use (8 atoms): 11 s on 4 vCPUs (AMD EPYC).", "r²SCAN single point, 4 runs (8 atoms): from 10 s (135 k-points, light settings) to 63 s (135 k-points, spin-polarised, light settings) on 4 vCPUs, summing to 2.5 min.", "r²SCAN relaxation, 3 runs (8 atoms): from 15 s (324 k-points, 5 steps) to 3.5 min (144 k-points, spin-polarised, 7 steps) on 16 vCPUs (AMD EPYC), summing to 5.2 min.", "r²SCAN single point with band energies (8 atoms, 324 k-points, bands at 126 k-points, spin-polarised): 54 s on 16 vCPUs (AMD EPYC).", "Together these used 1.8 vCPU-hours."]}}